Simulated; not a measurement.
{"formula": "YPd4In2Al", "space_group": "R-3m", "property": "electric field gradients and quadrupole couplings", "method": {"name": "r²SCAN", "program": "our DFT code", "known_error": "In our tests on 74 crystals, 83 quadrupole couplings of various elements lay typically 10% from the measured ones, and within 25% four times in five, though small ones can be far off."}, "notes": ["The gradients are for atoms at rest. Vzz is the tensor's principal value of largest size. A coupling is the size of eQVzz/h, for the isotope's tabulated quadrupole moment Q (Stone, IAEA, INDC(NDS)-0833, 2021). A site's number counts its element's sites in the structure's order.", "Spin–orbit coupling is left out, which can move the gradients at and beside In. In our tests it moved some heavy elements' by next to nothing, and Bi's in Bi₂Se₃ by over half."], "caution": "Some of these results are doubtful; see the notes after them.", "structure": {"cell": {"a": 4.61, "c": 23.145}, "sites": [["Y", "3a", 0, 0, 0], ["Pd", "6c", 0, 0, 0.1308], ["Pd", "6c", 0, 0, 0.392], ["In", "6c", 0, 0, 0.25], ["Al", "3b", 0, 0, 0.5]], "relaxed_in": "r²SCAN", "starting_structure": "a calculated one from the Alexandria database"}, "values": {"sites": {"Y": {"Vzz_1e21_V_per_m2": -2.83, "asymmetry": 0.0}, "Pd1": {"Vzz_1e21_V_per_m2": 3.45, "asymmetry": 0.0, "isotope": "105Pd", "quadrupole_coupling_size_MHz": 55.1, "highest_NQR_line_MHz": 16.5}, "Pd2": {"Vzz_1e21_V_per_m2": 4.67, "asymmetry": 0.0, "isotope": "105Pd", "quadrupole_coupling_size_MHz": 74.5, "highest_NQR_line_MHz": 22.3}, "In": {"Vzz_1e21_V_per_m2": 6.2, "asymmetry": 0.0, "isotope": "115In", "quadrupole_coupling_size_MHz": 116, "highest_NQR_line_MHz": 19.3}, "Al": {"Vzz_1e21_V_per_m2": -1.62, "asymmetry": 0.0, "Vzz_axis": "along c (towards a neighbouring Pd)", "isotope": "27Al", "quadrupole_coupling_size_MHz": 5.74, "highest_NQR_line_MHz": 1.72}}}, "ground_state": {"method": "r²SCAN", "program": "our DFT code", "energy_above_hull_meV_per_atom": 62, "magnetic_order": "none"}, "notes_on_the_results": {"notes": ["By Löwdin's projections, Al's p orbital along the axis of Vzz holds 0.72 electrons, and the two across it 0.71 each on average. These counts move charge from anions to cations, so they compare only between sites with like neighbours, and to about 0.03 electron. In our tests an imbalance of under 0.2 electron followed the gradient poorly.", "The gradient at Pd1 and Pd2 is what is left of large parts that cancel. In our repeats of gradients over 0.3 × 10²¹ V/m² that passed our other checks, our DFT code's and VASP's sizes differed by over a quarter at 3 of 36 sites of Pd and 12 of 55 of Pt.", "At Y, Pd1, Pd2 and In, a coarser mesh of k-points may change the gradient by up to a quarter, or by 0.04 × 10²¹ V/m² where it is small."]}, "run_times": {"this_property": ["Our DFT code, r²SCAN single point with electric field gradients (8 atoms, 2,916 k-points): 15 s on 16 vCPUs (AMD EPYC).", "Our DFT code, r²SCAN single point with electric field gradients (8 atoms, 1,372 k-points): 21 s on 4 vCPUs (AMD EPYC).", "Our DFT code, r²SCAN single point (8 atoms, 784 k-points): 27 s on 4 vCPUs (Intel Xeon).", "Together these used 7.2 vCPU-minutes."]}}